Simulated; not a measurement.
{"formula": "Ba2CaSn6", "space_group": "P-3m1", "property": "electric field gradients and quadrupole couplings", "method": {"name": "r²SCAN", "program": "dft", "known_error": "In our tests on 74 crystals, 83 quadrupole couplings of various elements lay typically 10% from the measured ones, and within 25% four times in five, though small ones can be far off."}, "notes": ["The gradients are for atoms at rest. Vzz is the tensor's principal value of largest size. A coupling is the size of eQVzz/h, for the isotope's tabulated quadrupole moment Q (Stone, IAEA, INDC(NDS)-0833, 2021).", "Spin–orbit coupling is left out, which can move the gradients at and beside Sn. In our tests it moved some heavy elements' by next to nothing, and Bi's in Bi₂Se₃ by over half."], "caution": "Some of these results are doubtful; see the notes after them.", "values": {"sites": {"Ba": {"Vzz_1e21_V_per_m2": -3.54, "asymmetry": 0.0, "Vzz_axis": "along c", "isotope": "137Ba", "quadrupole_coupling_size_MHz": 20.2, "highest_NQR_line_MHz": 10.1}, "Ca": {"Vzz_1e21_V_per_m2": -1.56, "asymmetry": 0.0, "isotope": "43Ca", "quadrupole_coupling_size_MHz": 1.54, "highest_NQR_line_MHz": 0.33}, "Sn": {"Vzz_1e21_V_per_m2": -14.1, "asymmetry": 0.73}}}, "structure": {"cell": {"a": 7.176, "c": 6.512}, "sites": [["Ba", "2d", "1/3", "2/3", 0.1613], ["Ca", "1a", 0, 0, 0], ["Sn", "6i", 0.1866, 0.8134, 0.6503]], "relaxed_in": "r²SCAN", "starting_structure": "a calculated one from the Alexandria database"}, "ground_state": {"method": "r²SCAN", "program": "dft", "energy_above_hull_meV_per_atom": 106, "magnetic_order": "none"}, "notes_on_the_results": {"notes": ["At Ca and Sn, a coarser mesh of k-points may change the gradient by up to a quarter, or by 0.04 × 10²¹ V/m² where it is small."]}, "run_times": {"this_property": ["r²SCAN single point with electric field gradients, 2 runs (9 atoms): 11 s (750 k-points) and 16 s (1,440 k-points) on 16 vCPUs (AMD EPYC)."]}}